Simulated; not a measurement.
{"formula": "KO4H4F", "space_group": "Pbca", "property": "effective masses", "method": {"name": "r²SCAN without spin–orbit coupling or phonons, as the bare bands' conductivity masses, averaged over each edge's carriers at 300 K", "program": "The DFT code and BoltzTraP2 26.3.1"}, "notes": ["A carrier's mass is the harmonic mean over directions.", "The distance to the next band is the least at one k-point, among the states within 0.1 eV of the edge.", "A density-of-states mass gives the effective density of states at 300 K, and can lie under the conductivity mass where a band isn't parabolic.", "Values are capped at 50 mₑ. A heavier mass is only rough, and the interpolation's noise can make it far too light.", "The remaining notes are on the crystal's structure and ground state.", "The gap in r²SCAN is typically 20 to 30% too narrow, by our tests."], "caution": "Some of these results are doubtful; see the notes after them.", "structure": {"cell": {"a": 5.972, "b": 12.101, "c": 11.103}, "sites": [["K", "8c", 0.1924, 0.13, 0.0545], ["O", "8c", 0.114, 0.66, 0.6386], ["O", "8c", 0.1267, 0.1163, 0.3297], ["O", "8c", 0.2097, 0.0779, 0.6451], ["O", "8c", 0.2316, 0.5249, 0.367], ["H", "8c", 0.0749, 0.1257, 0.6352], ["H", "8c", 0.1058, 0.685, 0.7242], ["H", "8c", 0.2087, 0.0133, 0.7897], ["H", "8c", 0.2301, 0.1797, 0.3423], ["F", "8c", 0.1031, 0.7199, 0.8605]], "relaxed_in": "r²SCAN", "starting_structure": "a calculated one from the Materials Project"}, "values": {"electron_mass_mₑ": 3.2, "electron_masses_by_direction_mₑ": {"along b": 1.8, "along c": 4.2, "along a": 6.8}, "electron_density_of_states_mass_mₑ": 3.3, "effective_density_of_conduction_states_at_300_K_per_cm3": 1.5e+20, "conduction_bottom_at": "Γ", "distance_to_the_next_conduction_band_eV": 0.0, "hole_mass_mₑ": 35, "hole_masses_by_direction_mₑ": {"along a": 15, "along b": "over 50", "along c": "over 50"}, "hole_density_of_states_mass_mₑ": 22, "effective_density_of_valence_states_at_300_K_per_cm3": 2.6e+21, "valence_top_at": "Γ", "distance_to_the_next_valence_band_eV": 0.0}, "ground_state": {"method": "r²SCAN", "program": "dft", "energy_above_hull_meV_per_atom": 192, "magnetic_order": "none"}, "notes_on_the_results": {"notes": ["Holes, whose edge lies at Γ: 14.8 mₑ along a, 80 along b and 180 along c, with a harmonic mean of 35.1. Their density-of-states mass, with all bands and valleys, is 21.9 mₑ. At the edge's own wavevector, the next band lies 0.01 eV lower. Among the states within 0.1 eV of the edge, that vertical distance falls to zero.", "The remaining notes are on the crystal's structure and ground state.", "Another structure of this formula, one from the Materials Project in space group Pbca too but with its atoms arranged differently, lies 161 meV per atom below the crystal."], "on_the_method": {"known_error": "We have no test on bands as narrow as its electrons' and holes', whose masses depend strongly on the functional, and whose real carriers often hop as small polarons."}}, "run_times": {"this_property": ["r²SCAN single point with band energies, 7 runs (80 atoms, 12 k-points): from 15 s (bands at 20 k-points) to 2.4 min (bands at 320 k-points) on 16 vCPUs, summing to 7.3 min.", "BoltzTraP2, band interpolation and Boltzmann transport (80 atoms, 24 bands, 333 irreducible k-points): 12 s on 4 vCPUs (AMD EPYC).", "Together these used 2.0 vCPU-hours."]}}